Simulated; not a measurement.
{"conductor": "Al3Sc (L12)", "space_group": "Pm-3m (221)", "shape": "a free-standing (111) film", "atoms_in_the_bare_cut's_repeat": "Al24Sc8", "cover_on_the_upper_face": "F", "nominal_thickness_nm_at_r²SCAN's_lattice": 1.89, "series": ["The (111) films of Al3Sc (L12), with F on the upper face", "Covers on the 1.89 nm (111) film of Al3Sc (L12)"], "about": "The ballistic conductance counts the channels that are open along the current, with the atoms at rest. It's the most that this perfect periodic structure could pass, with ideal contacts, and isn't a resistivity: a real line conducts far less once it's longer than a mean free path, and roughness can scatter its surface's states most.", "method": "Plane-wave PAW DFT in VASP, in r²SCAN, PBEsol and RPBE, at 450 eV, with the datasets F, Al and Sc_sv, about 13 Å of vacuum and no dipole correction. The structure is r²SCAN's, and in PBEsol and RPBE it's scaled evenly to that method's own bulk volume, without being relaxed again. The self-consistent run, which gives the work function, has a Gaussian smearing of 0.06 eV, and k-points that span 60 Å or more. In its fixed potential we took the bands and their slopes at 130 k-points in r²SCAN. Our own script then continued each level linearly across its cell of that mesh, found the chemical potential at 300 K, and averaged the number of open channels over the electrons' energies. The bulk's values are calculated likewise, along the same direction. The nominal thickness is that of a layer that holds the conductor's atoms at the bulk's mean volume for an atom. The adsorption energy is over the bare film and half of a molecule of F2, at 0 K and with no zero-point energy, so a negative one binds. 1 fΩ m² is 10⁻¹⁵ Ω m², and one quantum is 77.5 µS.", "structure_found_by": "It's a flat cut through the crystal. It keeps r²SCAN's bulk lattice along its plane, in the shortest repeat. PBEsol relaxed all its atoms, both as cut and from a shaken start with no symmetry. The shaken one ended no lower, to within 9 meV, so r²SCAN then relaxed the other. Longer repeats and other packings weren't searched, so it needn't be the lowest form, and a real film might reconstruct or break up. One F atom in each repeat was then set on the upper face at 6 places in turn, and the whole film was shaken and relaxed in PBEsol. Those ended up to 0.60 eV apart, and r²SCAN relaxed the lowest, in any symmetry that it nearly had and that cost it no energy. It did the same for the next that was over 0.02 eV higher, and this is the lower of the two. Other coverages, other orders and starts beneath the face weren't tried. The cover has one atom in each repeat of the bare film, or 3.5 per nm². It's perfectly ordered, so it changes the bands but scatters nothing. Its atoms lie 5.8 Å apart, in rows that are 5.0 Å apart and run at 60° to [10-1] and 30° to [1-21]. r²SCAN's relaxation has 0.1 eV of smearing, and k-points that span 40 Å or more. With those it also tried a start with parallel moments and one with mixed signs. No moment of 0.1 μB stayed that lowers the cell by 3 meV, so the final runs start with no spin.", "tests": "Our sums gave free electrons' exact conductance within 1% in one, two and three dimensions, but they can miscount at a node or a small gap, usually upwards, unless the mesh there is very fine. Several metals' bulk conductances are within about 1% of those that a second code, our DFT code, gave by another method, and CoSi's and CuAl2's within 3%. A finer mesh moved most tested bulks' by at most about 1%. In seven films, of Cu, Ru, Mo, NiAl, MoP, CoSi and NbAs, a cutoff of 600 eV, 5 Å more vacuum, denser k-points or a finer mesh for the bands moved r²SCAN's conductance by at most 1.1%, its excess energy by 0.4% and its work function by 0.03 eV (0.7%). ", "lab_check": "The conductance hasn't been checked against measurements. The work functions missed our check, on 24 clean faces of ten elements, in films of 1.5 nm or more, against Derry, Kern and Worth's recommended values (as arXiv:1902.07811 quotes them). On average r²SCAN's were 0.28 eV (5.9%) off, PBEsol's 0.20 eV (4.2%) and RPBE's 0.41 eV (8.7%), mostly too low, where our mark was 5%. Their changes between faces were 38 to 43% off, against a mark of 35%, though about 89% had the right sign.", "results": {"r²SCAN": {"ballistic_conductance_along": {"[10-1]": {"in_quanta_of_2e2_over_h_per_nm_of_width": 8.06, "per_area_of_the_cross_section_per_fOhm_m2": 0.331, "the_bulk's_per_fOhm_m2": 0.571, "over_the_bulk's": 0.579, "over_the_bare_film's": 0.859, "quanta_with_the_chemical_potential_shifted_by_eV": {"-0.2": 9.26, "-0.1": 8.3, "+0.1": 8.39, "+0.2": 8.53}, "conductivity_over_the_bulk's_if_all_states_had_one_lifetime": 0.3}, "[1-21]": {"in_quanta_of_2e2_over_h_per_nm_of_width": 7.72, "per_area_of_the_cross_section_per_fOhm_m2": 0.317, "the_bulk's_per_fOhm_m2": 0.562, "over_the_bulk's": 0.564, "over_the_bare_film's": 0.838, "quanta_with_the_chemical_potential_shifted_by_eV": {"-0.2": 8.73, "-0.1": 7.93, "+0.1": 8.07, "+0.2": 8.12}, "conductivity_over_the_bulk's_if_all_states_had_one_lifetime": 0.299}}, "density_of_states_at_the_chemical_potential_per_eV_and_atom_of_the_conductor": 0.333, "the_bulk's_density_of_states": 0.291, "mean_of_the_two_faces'_work_functions_eV": 4.38, "adsorption_energy_eV_per_atom": -4.64}, "PBEsol": {"lengths_scaled_by": 0.9967, "ballistic_conductance_along": {"[10-1]": {"in_quanta_of_2e2_over_h_per_nm_of_width": 8.12, "per_area_of_the_cross_section_per_fOhm_m2": 0.334, "the_bulk's_per_fOhm_m2": 0.576, "over_the_bulk's": 0.58, "over_the_bare_film's": 0.885, "quanta_with_the_chemical_potential_shifted_by_eV": {"-0.2": 9.22, "-0.1": 8.35, "+0.1": 8.61, "+0.2": 8.6}, "conductivity_over_the_bulk's_if_all_states_had_one_lifetime": 0.298}, "[1-21]": {"in_quanta_of_2e2_over_h_per_nm_of_width": 7.83, "per_area_of_the_cross_section_per_fOhm_m2": 0.322, "the_bulk's_per_fOhm_m2": 0.567, "over_the_bulk's": 0.569, "over_the_bare_film's": 0.869, "quanta_with_the_chemical_potential_shifted_by_eV": {"-0.2": 8.75, "-0.1": 7.96, "+0.1": 8.27, "+0.2": 8.37}, "conductivity_over_the_bulk's_if_all_states_had_one_lifetime": 0.302}}, "density_of_states_at_the_chemical_potential_per_eV_and_atom_of_the_conductor": 0.357, "the_bulk's_density_of_states": 0.31, "mean_of_the_two_faces'_work_functions_eV": 4.36, "adsorption_energy_eV_per_atom": -4.39}, "RPBE": {"lengths_scaled_by": 1.0122, "ballistic_conductance_along": {"[10-1]": {"in_quanta_of_2e2_over_h_per_nm_of_width": 8.15, "per_area_of_the_cross_section_per_fOhm_m2": 0.33, "the_bulk's_per_fOhm_m2": 0.562, "over_the_bulk's": 0.588, "over_the_bare_film's": 0.872, "quanta_with_the_chemical_potential_shifted_by_eV": {"-0.2": 9.49, "-0.1": 8.43, "+0.1": 8.35, "+0.2": 8.3}, "conductivity_over_the_bulk's_if_all_states_had_one_lifetime": 0.305}, "[1-21]": {"in_quanta_of_2e2_over_h_per_nm_of_width": 7.72, "per_area_of_the_cross_section_per_fOhm_m2": 0.313, "the_bulk's_per_fOhm_m2": 0.556, "over_the_bulk's": 0.563, "over_the_bare_film's": 0.841, "quanta_with_the_chemical_potential_shifted_by_eV": {"-0.2": 8.89, "-0.1": 8.11, "+0.1": 7.89, "+0.2": 8.0}, "conductivity_over_the_bulk's_if_all_states_had_one_lifetime": 0.302}}, "density_of_states_at_the_chemical_potential_per_eV_and_atom_of_the_conductor": 0.372, "the_bulk's_density_of_states": 0.328, "mean_of_the_two_faces'_work_functions_eV": 4.23, "adsorption_energy_eV_per_atom": -4.13}}, "agreement_on_the_conductance_per_area": {"[10-1]": {"range_across_methods_as_percent_of_their_mean": 1, "it_is": "below the bulk's in every method"}, "[1-21]": {"range_across_methods_as_percent_of_their_mean": 3, "it_is": "below the bulk's in every method"}}, "inside_the_film": {"about": "In r²SCAN. The shares of the conductance along [10-1] weigh each state by its projections on the atoms' spheres, which favour d orbitals.", "layers": 8, "spacings_of_the_top_layers_in_the_bulk_and_here_A": [[2.359, 2.388], [2.359, 2.379], [2.359, 2.365]], "the_cover": {"atoms_per_nm2": 3.5, "height_over_the_conductor's_highest_atom_A": 1.26, "bonds_within_1.25_times_its_shortest_A": {"Al": [1.8], "Sc": [2.13]}, "percent_of_the_conductance": 0.9}, "percent_of_the_conductance_by_layer_from_the_top": [["Al3Sc", 14.5], ["Al3Sc", 13.6], ["Al3Sc", 10.6], ["Al3Sc", 10.6], ["Al3Sc", 10.4], ["Al3Sc", 10.3], ["Al3Sc", 13.7], ["Al3Sc", 15.3]]}, "structure_in_r²SCAN": {"repeat_A": [[5.7793, 0.0, 0.0], [2.8897, 5.005, 0.0]], "currents'_directions": {"[10-1]": [1.0, 0.0, 0.0], "[1-21]": [0.0, -1.0, 0.0]}, "atoms_A": [["Al", 7.188, 4.15, 7.365], ["Al", 5.767, 1.69, 7.369], ["Al", 4.347, 4.15, 7.365], ["Sc", 2.878, 1.661, 7.523], ["Al", 4.349, 2.507, 9.808], ["Al", 2.879, -0.041, 9.807], ["Al", 1.409, 2.507, 9.809], ["Sc", -0.011, -0.01, 9.881], ["Al", 1.436, 0.822, 12.212], ["Al", 2.88, 3.32, 12.212], ["Al", 4.322, 0.823, 12.211], ["Sc", 5.769, 3.323, 12.215], ["Al", 7.215, 4.155, 14.579], ["Al", 5.769, 1.648, 14.576], ["Al", 4.323, 4.154, 14.579], ["Sc", 2.879, 1.651, 14.583], ["Al", 4.322, 2.482, 16.938], ["Al", 2.878, -0.014, 16.947], ["Al", 1.427, 2.482, 16.938], ["Sc", -0.01, -0.019, 16.95], ["Al", 1.426, 0.812, 19.309], ["Al", 2.874, 3.3, 19.297], ["Al", 4.322, 0.804, 19.318], ["Sc", 5.76, 3.306, 19.31], ["Al", 7.234, 4.179, 21.651], ["Al", 5.758, 1.729, 21.766], ["Al", 4.295, 4.143, 21.683], ["Sc", 2.845, 1.628, 21.651], ["Al", 4.227, 2.572, 24.042], ["Al", 3.02, -0.164, 23.971], ["Al", 1.539, 2.615, 24.191], ["Sc", 0.062, 0.084, 24.098], ["F", 1.001, 1.44, 25.449]]}, "run_times": ["r²SCAN relaxation of a bulk crystal, in VASP (4 atoms): 21 s on 16 vCPUs (AMD EPYC).", "r²SCAN bands of a bulk crystal, in VASP (4 atoms): 249 s on 32 vCPUs (Intel Xeon).", "PBEsol relaxation of a bulk crystal, in VASP, 2 runs (4 atoms): 11 to 19 s each on 16 vCPUs (AMD EPYC).", "PBEsol bands of a bulk crystal, in VASP (4 atoms): 132 s on 32 vCPUs (AMD EPYC).", "RPBE relaxation of a bulk crystal, in VASP, 2 runs (4 atoms): 11 to 17 s each on 16 vCPUs (AMD EPYC).", "RPBE bands of a bulk crystal, in VASP (4 atoms): 50 s on 32 vCPUs (AMD EPYC).", "PBEsol relaxation of a film, in VASP, 10 runs (32 to 33 atoms): 398 to 4,141 s each on 32 vCPUs (AMD EPYC, Intel Xeon).", "r²SCAN relaxation of a film, in VASP, 3 runs (32 to 33 atoms): 807 to 3,919 s each on 32 vCPUs (AMD EPYC, Intel Xeon).", "r²SCAN single point of a film, in VASP, 7 runs (32 to 33 atoms): 339 to 4,365 s each on 32 vCPUs (AMD EPYC, Intel Xeon).", "r²SCAN bands of a film, in VASP, 2 runs (32 to 33 atoms): 2,376 to 5,270 s each on 32 vCPUs (AMD EPYC).", "r²SCAN single point of a bulk crystal, in VASP (4 atoms): 198 s on 16 vCPUs (AMD EPYC).", "PBEsol bands of a film, in VASP, 2 runs (32 to 33 atoms): 1,031 to 3,287 s each on 32 vCPUs (AMD EPYC).", "PBEsol single point of a bulk crystal, in VASP (4 atoms): 56 s on 16 vCPUs (AMD EPYC).", "RPBE bands of a film, in VASP, 2 runs (32 to 33 atoms): 1,107 to 3,848 s each on 32 vCPUs (AMD EPYC).", "RPBE single point of a bulk crystal, in VASP (4 atoms): 57 s on 16 vCPUs (Intel Xeon).", "PBEsol relaxation of a film, in VASP, which ended unfinished (33 atoms): 5,292 s on 32 vCPUs (AMD EPYC).", "r²SCAN relaxation of a molecule, in VASP, 2 runs (2 atoms): 22 to 31 s each on 16 vCPUs (AMD EPYC).", "r²SCAN single point of a molecule, in VASP (2 atoms): 42 s on 16 vCPUs (AMD EPYC).", "PBEsol single point of a film, in VASP (32 atoms): 175 s on 32 vCPUs (Intel Xeon).", "PBEsol relaxation of a molecule, in VASP, 2 runs (2 atoms): 6 to 47 s each on 16 vCPUs (AMD EPYC).", "PBEsol single point of a molecule, in VASP (2 atoms): 12 s on 16 vCPUs (AMD EPYC).", "RPBE single point of a film, in VASP (32 atoms): 255 s on 32 vCPUs (AMD EPYC).", "RPBE relaxation of a molecule, in VASP, 2 runs (2 atoms): 8 to 17 s each on 16 vCPUs (AMD EPYC).", "RPBE single point of a molecule, in VASP (2 atoms): 12 s on 16 vCPUs (AMD EPYC)."]}